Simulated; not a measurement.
{"formula": "ScTi2Ta", "space_group": "P4/mmm", "property": "electric field gradients and quadrupole couplings", "method": {"name": "r²SCAN", "program": "dft", "known_error": "In our tests on 74 crystals, none a known magnet or with a U, 83 quadrupole couplings lay typically 10% from the measured ones, but small ones can be far off, and in four salts with nearly degenerate d orbitals Fe's Mössbauer splittings were mostly 1.6 to 3 times too large."}, "notes": ["The gradients are for atoms at rest. Vzz is the tensor's principal value of largest size. A coupling is the size of eQVzz/h, for the isotope's tabulated quadrupole moment Q (Stone, IAEA, INDC(NDS)-0833, 2021).", "Spin–orbit coupling is left out, which can move the gradients at and beside Ta. In our tests it moved some heavy elements' by next to nothing, and Bi's in Bi₂Se₃ by over half.", "The remaining notes are on the crystal's structure and ground state.", "r²SCAN can give a metal moments that are too large, or that the real one lacks, and can choose the wrong order."], "caution": "Some of these results are doubtful; see the notes after them.", "values": {"sites": {"Sc": {"Vzz_1e21_V_per_m2": -2.49, "asymmetry": 0.0, "Vzz_axis": "along c (towards a neighbouring Ta)", "isotope": "45Sc", "quadrupole_coupling_size_MHz": 13.2, "highest_NQR_line_MHz": 2.84}, "Ti": {"Vzz_1e21_V_per_m2": 1.91, "asymmetry": 0.0, "isotope": "49Ti", "quadrupole_coupling_size_MHz": 11.4, "highest_NQR_line_MHz": 2.45}, "Ta": {"Vzz_1e21_V_per_m2": 14.6, "asymmetry": 0.0, "isotope": "181Ta", "quadrupole_coupling_size_MHz": 1119, "highest_NQR_line_MHz": 240}}}, "structure": {"cell": {"a": 3.404, "c": 6.723}, "sites": [["Sc", "1a", 0, 0, 0], ["Ti", "2h", 0.5, 0.5, 0.287], ["Ta", "1b", 0, 0, 0.5]], "relaxed_in": "r²SCAN", "starting_structure": "a calculated one from the Alexandria database"}, "ground_state": {"method": "r²SCAN", "program": "dft", "energy_above_hull_meV_per_atom": 102, "magnetic_order": "ferrimagnetic"}, "notes_on_the_results": {"notes": ["At Ti and Ta, a coarser mesh of k-points may change the gradient by up to a quarter, or by 0.04 × 10²¹ V/m² where it is small.", "The gradients are those of the magnetic state, whose order, uneven filling of the orbitals or slight distortion can give a site a gradient or an asymmetry that the structure's symmetry forbids. Where it makes a site's atoms differ, the largest is given. Vzz runs from +1.03 to +1.91 at Ti. An NQR line leaves out the hyperfine field of that order, which would split it.", "The remaining notes are on the crystal's structure and ground state.", "In its magnetic order, a distortion shifts atoms by up to 0.03 Å, which is averaged out in the structure that is given."]}, "run_times": {"this_property": ["r²SCAN single point with electric field gradients, 2 runs (8 atoms, spin-polarised): 22 s (1,210 k-points) and 86 s (2,592 k-points) on 16 vCPUs."]}}